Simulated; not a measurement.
{"formula": "MgGaON", "space_group": "Pca2_1", "property": "band gap", "method": {"name": "HSE06, without phonons or spin–orbit coupling, but for the values that name the coupling", "program": "dft", "known_error": "In our tests on 150 semiconductors to which it gave 1 to 4 eV, HSE06 missed the measured gap by 0.3 eV on average, and was up to about 1 eV too narrow in ionic ones."}, "notes": ["Coordinates of k are in the reciprocal axes of the conventional cell."], "structure": {"cell": {"a": 5.605, "b": 6.443, "c": 5.193}, "sites": [["Mg", "4a", 0.0857, 0.1283, 0], ["Ga", "4a", 0.0879, 0.6137, 0.007], ["O", "4a", 0.0744, 0.131, 0.6138], ["N", "4a", 0.0921, 0.6186, 0.6375]], "relaxed_in": "r²SCAN", "starting_structure": "a calculated one from the Open Quantum Materials Database"}, "values": {"band_gap_eV": 3.43, "gap_type": "indirect, but nearly direct", "valence_top_at": "zone-boundary point k = (0, 0.5, 0)", "conduction_bottom_at": "Γ", "least_direct_gap_eV": 3.45, "least_direct_gap_at": "Γ", "band_gap_with_spin_orbit_eV": 3.43}, "ground_state": {"method": "r²SCAN", "program": "dft", "energy_above_hull_meV_per_atom": 131, "band_gap_eV": 2.64, "magnetic_order": "none"}, "notes_on_the_results": {"notes": ["Spin–orbit coupling doesn't change the gap in r²SCAN on this structure, and so is taken not to change HSE06's."]}, "run_times": {"this_property": ["HSE06 single point with band energies (16 atoms, 54 k-points, bands at 3 k-points): 27 s on 16 vCPUs (AMD EPYC).", "r²SCAN+SOC single point with band energies (16 atoms, 48 k-points, with a search for the band edges over many further k-points): 37 s on 16 vCPUs (AMD EPYC).", "Together these used 17 vCPU-minutes.", "Of these, the runs added for a study of the band edges with spin–orbit coupling (methods run: r²SCAN+SOC) used 9.9 vCPU-minutes.", "A calculation may also rest on runs that weren't added for it."]}}